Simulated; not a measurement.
{"formula": "Ag3Au13", "space_group": "Amm2", "property": "Bader charges", "method": {"name": "r²SCAN, with Bader's analysis of the density", "program": "our DFT code", "known_error": "In our tests on over 100 crystals, our DFT code's and VASP's mean charges of an element differed by 0.01 e in the median, and by about 0.3 e at most, in perchlorates, where our DFT code's match a calculation with all the electrons."}, "notes": ["Sites are numbered by element in the order of the structure's list, and are given only where an element's atoms differ by 0.05 e or more.", "A Bader charge is not an oxidation state: in a salt it's usually smaller, and in an alloy it also counts how the atoms share the space.", "Our own script averages the atoms' charges, and gives any maximum of the density on a bond between two like atoms of a non-metal or metalloid to those atoms.", "Electrons between the atoms, as in an electride, count as an atom's unless the density has a maximum there.", "The values leave out spin–orbit coupling."], "structure": {"cell": {"a": 8.25, "b": 8.226, "c": 8.234}, "sites": [["Ag", "2a", 0, 0, 0], ["Ag", "4c", 0.2498, 0, 0.2492], ["Au", "2a", 0, 0, 0.4977], ["Au", "2b", 0.5, 0, 0.0009], ["Au", "2b", 0.5, 0, 0.4982], ["Au", "4c", 0.2495, 0, 0.7505], ["Au", "4d", 0, 0.2491, 0.2492], ["Au", "4e", 0.5, 0.2491, 0.2496], ["Au", "8f", 0.2493, 0.2496, 0.9997]], "relaxed_in": "r²SCAN", "starting_structure": "a calculated one from the Alexandria database"}, "values": {"mean_charges_e": {"Ag": 0.28, "Au": -0.06}, "charges_of_unlike_sites_e": {"Au1": -0.05, "Au2": -0.05, "Au3": -0.06, "Au4": -0.03, "Au5": -0.1, "Au6": -0.05, "Au7": -0.08}, "mean_basin_volumes_Å3": {"Ag": 15.3, "Au": 18.0}}, "ground_state": {"method": "r²SCAN", "program": "our DFT code", "energy_above_hull_meV_per_atom": 4, "magnetic_order": "none"}, "run_times": {"this_property": ["Our DFT code, r²SCAN single point with Bader charges (16 atoms, 300 k-points): 42 s on 16 vCPUs (Intel Xeon)."]}}